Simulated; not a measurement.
{"formula": "Tl2PbNp3O12", "space_group": "C2/m", "property": "orbital make-up of the electronic states", "method": {"name": "r²SCAN+U (U = 1 eV on Np), with Löwdin's projections of the states", "program": "dft", "known_error": "We haven't tested it with a U on an f shell, and without a U another choice of orbitals often changes a share by 10 to 60% of itself, and typically moves a centre by 0.1 eV, or by 0.3 for an early metal's d and 0.7 for a metal's p."}, "notes": ["The DFT code projects the states on free atoms' orbitals, made orthogonal by Löwdin's method, and our own script averages over energy, so counts and shares are approximate.", "A shell's centre is the mean energy of the middle 80% of its filled states, over all its element's atoms, and its marks are the means around their 10% and 90% points. Its count includes its share of the bonds, so a formally empty shell has one too.", "What a shell has below the lowest energy that is counted, as in the 2s bands of N, O and F, is left out, so its count can be short.", "Energies are from the valence-band top, and states are counted down to −12 eV, or −17 for Tl 6s and Pb 6s. A shell may have gaps between its marks, so its centre is a mean and needn't be a level. Weight in a distant band can pull a mark far out, and the centre too.", "The U lowers the filled states of the shell that it acts on and raises the empty ones, so these figures depend on its size.", "In reality the 5f states of Np are much changed by spin–orbit coupling and by correlation, which are left out, so their figures are only a rough guide.", "The shares of the highest filled and the lowest empty state are means over any states that are degenerate with them. Those within 0.3 eV can differ, since a flatter band nearby can outweigh that state.", "The rest of the states lies in shells that aren't named, such as most elements' outer s, or in no orbital, as between the atoms. Most metals' empty p shells aren't projected on, so their neighbours' counts and shares take in part of that weight.", "The d shell of Np is wide enough to take in part of the neighbours' states, so its weight in the filled states can be too high.", "These states are calculated without spin–orbit coupling, which would split Pb 6p and Tl 6p.", "The remaining notes are on the crystal's structure and ground state.", "The ground state's moments on neptunium are the spins alone, without the orbital moments that spin–orbit coupling brings. The real moments on neptunium, and their order, may be quite different, or they may vanish.", "The ground state's two gaps alone don't show whether spin–orbit coupling has inverted the bands.", "With spin–orbit coupling a gap in r²SCAN+U is usually too narrow, unless the bands are inverted, so it needn't be nearer the real one than the gap without.", "r²SCAN+U can choose the wrong magnetic order, or give one to a crystal that really has none.", "With a U, an order of the f orbitals can distort a crystal far more than it really does."], "caution": "The crystal's structure or ground state is in some doubt; see the notes after the results.", "structure": {"cell": {"a": 11.917, "b": 8.087, "c": 7.138, "beta": 116.2}, "sites": [["Tl", "4i", 0.3813, 0, 0.5884], ["Pb", "2a", 0, 0, 0], ["Np", "2c", 0, 0, 0.5], ["Np", "4e", 0.25, 0.25, 0], ["O", "4i", 0.1353, 0, 0.4401], ["O", "4i", 0.2556, 0, 0.1063], ["O", "8j", 0.0818, 0.1863, 0.7479], ["O", "8j", 0.16, 0.2993, 0.1438]], "relaxed_in": "r²SCAN+U (U = 1 eV on Np)", "starting_structure": "a calculated one from the Alexandria database"}, "values": {"filled_shells": {"Tl 6s": {"electrons_per_atom": 1.8, "centre_eV": -2.8, "lower_mark_eV": -4.9, "upper_mark_eV": -0.6}, "Tl 6p": {"electrons_per_atom": 0.5, "centre_eV": -2.87, "lower_mark_eV": -4.6, "upper_mark_eV": -0.8}, "Pb 6s": {"electrons_per_atom": 1.9, "centre_eV": -5.85, "lower_mark_eV": -7.3, "upper_mark_eV": -1.6}, "Pb 6p": {"electrons_per_atom": 0.7, "centre_eV": -3.49, "lower_mark_eV": -4.5, "upper_mark_eV": -1.3}, "Np 6d": {"electrons_per_atom": 1.7, "centre_eV": -3.69, "lower_mark_eV": -5.2, "upper_mark_eV": -2.3}, "Np 5f": {"electrons_per_atom": 3.5, "centre_eV": -2.14, "lower_mark_eV": -3.5, "upper_mark_eV": -0.4}, "O 2p": {"electrons_per_atom": 4.4, "centre_eV": -2.48, "lower_mark_eV": -4.3, "upper_mark_eV": -0.7}}, "shares_within_0.3_eV_of_the_valence_band_top_percent": {"O 2p": 59, "Np 5f": 21, "Tl 6s": 12, "Tl 6p": 1, "the rest": 6}, "shares_within_0.3_eV_of_the_conduction_band_bottom_percent": {"Np 5f": 97, "O 2p": 2}, "shares_of_the_highest_filled_state_percent": {"O 2p": 59, "Np 5f": 18, "Tl 6s": 15, "the rest": 7}, "shares_of_the_lowest_empty_state_percent": {"Np 5f": 98, "O 2p": 1}, "other_spins_edge_below_the_valence_band_top_eV": 0.07, "other_spins_edge_above_the_conduction_band_bottom_eV": 0.01, "top_and_bottom_have_opposite_spins": false}, "ground_state": {"method": "r²SCAN+U", "program": "dft", "energy_above_hull_meV_per_atom": 115, "magnetic_order": "ferromagnetic", "kind_of_order_is_decided_in_this_method": false}, "notes_on_the_results": {"notes": ["The remaining notes are on the crystal's structure and ground state.", "The crystal's relaxation began in space group R-3m with 18 atoms in the primitive cell, and didn't keep that symmetry.", "The magnetic order is undecided, since the lowest states are too close to rank with confidence. The spins lie 7.1 Å or more apart and hardly couple, so they would be paramagnetic at all but the lowest temperatures.", "The electrons with a U may settle in several states, and this is the lowest that a search found in this cell."]}, "run_times": {"this_property": ["r²SCAN+U single point with density of states (18 atoms, 4×4×4 k-mesh, 9×9×9 k-mesh for the density of states, spin-polarised): 2.2 min on 16 vCPUs (Intel Xeon)."]}}